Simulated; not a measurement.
{"formula": "Mg3MoN4", "space_group": "Pmn2_1", "property": "Seebeck coefficient against doping and temperature", "of": {"carriers": "holes"}, "method": {"name": "Boltzmann equation at a constant relaxation time, on HSE06's bands with spin–orbit coupling, as our own script fitted them to its levels and r²SCAN's", "program": "The DFT code and BoltzTraP2 26.3.1"}, "notes": ["BoltzTraP2 interpolated the bands from 192 k-points that symmetry leaves distinct, and misses further points near the edges by about 1 meV.", "Each mass is that of one parabolic band with as many holes and the same conductivity or Seebeck coefficient.", "The values without an axis are for grains of all orientations side by side.", "While one sign of carrier conducts, the coefficient depends on how the relaxation time changes with energy, and not on its length. The second set of values has scattering in proportion to the density of states, which in doped crystals missed measurements by more, nearly always falling short, and sometimes had the wrong sign.", "Doping only moves the Fermi level in the static crystal's bands, which is crude at 10²¹ per cm³. Phonon drag and polarons are left out, and whether the crystal can be so doped or so heated isn't calculated.", "The remaining notes are on the crystal's structure and ground state.", "The gap in r²SCAN is typically 20 to 30% too narrow, by our tests."], "caution": "Some of these results are doubtful; see the notes after them.", "structure": {"cell": {"a": 6.726, "b": 5.816, "c": 5.229}, "sites": [["Mg", "2a", 0, 0.1612, 0], ["Mg", "4b", 0.2476, 0.3309, 0.4993], ["Mo", "2a", 0, 0.8293, 0.4906], ["N", "2a", 0, 0.1351, 0.5969], ["N", "2a", 0, 0.8266, 0.1381], ["N", "4b", 0.2305, 0.6774, 0.5976]], "relaxed_in": "r²SCAN", "starting_structure": "a calculated one from the Materials Project"}, "values": {"net_doping_per_cm3": [1e+18, 1e+19, 1e+20, 1e+21], "seebeck_coefficient_microvolt_per_K": {"300 K": [682, 485, 292, 132], "600 K": [793, 594, 397, 210], "900 K": [847, 648, 450, 256]}, "seebeck_coefficient_with_scattering_by_density_of_states_microvolt_per_K": {"300 K": [587, 390, 200, 43], "600 K": [706, 508, 311, 131], "900 K": [778, 580, 383, 196]}, "seebeck_coefficient_by_axis_microvolt_per_K": {"a": {"300 K": [664, 466, 273, 109], "600 K": [775, 577, 380, 195], "900 K": [834, 636, 438, 246]}, "b": {"300 K": [685, 488, 295, 133], "600 K": [787, 589, 391, 201], "900 K": [833, 634, 436, 241]}, "c": {"300 K": [694, 496, 304, 144], "600 K": [805, 607, 410, 221], "900 K": [859, 661, 463, 269]}}, "conductivity_over_relaxation_time_1e18_per_ohm_m_s": {"300 K": [0.014, 0.14, 1.3, 11], "600 K": [0.0089, 0.089, 0.88, 7.9], "900 K": [0.0067, 0.067, 0.67, 6.3]}, "conductivity_over_relaxation_time_by_axis_1e18_per_ohm_m_s": {"a": {"300 K": [0.012, 0.12, 1.2, 8.5], "600 K": [0.0068, 0.068, 0.66, 5.7], "900 K": [0.0048, 0.048, 0.47, 4.4]}, "b": {"300 K": [0.011, 0.11, 1.1, 8.7], "600 K": [0.0069, 0.069, 0.68, 6.1], "900 K": [0.005, 0.05, 0.49, 4.6]}, "c": {"300 K": [0.018, 0.18, 1.8, 16], "600 K": [0.013, 0.13, 1.3, 12], "900 K": [0.01, 0.1, 1.0, 9.9]}}, "fermi_level_below_the_valence_band_top_eV": {"300 K": [-0.13, -0.07, -0.01, 0.07], "600 K": [-0.35, -0.23, -0.11, 0.02], "900 K": [-0.59, -0.41, -0.23, -0.04]}, "conductivity_mass_in_electron_masses": {"300 K": [2.0, 2.0, 2.1, 2.6], "600 K": [3.2, 3.2, 3.2, 3.6], "900 K": [4.2, 4.2, 4.2, 4.5]}, "seebeck_mass_in_electron_masses": {"300 K": [4.3, 4.3, 4.4, 5.1], "600 K": [5.1, 5.1, 5.1, 5.2], "900 K": [5.1, 5.1, 5.1, 5.1]}, "highest_power_factor_over_relaxation_time_1e10_W_per_m_K2_s": {"300 K": 19, "600 K": 35, "900 K": 41}, "doping_at_that_power_factor_per_cm3": {"300 K": 9e+20, "600 K": 1e+21, "900 K": 1e+21}, "seebeck_coefficient_at_that_power_factor_microvolt_per_K": {"300 K": 141, "600 K": 210, "900 K": 256}, "gap_of_these_bands_eV": 4.24}, "ground_state": {"method": "r²SCAN", "program": "dft", "energy_above_hull_meV_per_atom": 0, "magnetic_order": "none"}, "notes_on_the_results": {"notes": ["The bands are r²SCAN's, corrected by a fit to HSE06's own levels at 40 k-points. Near the edges the fit misses a point that is left out of it by about 4 meV, on average.", "The bands have a gap of 4.24 eV, against a gap of 3.44 eV in r²SCAN with spin–orbit coupling.", "Within 0.3 eV of their top, the valence bands have maxima at a point near k = (0, 0, 0.38) (2 valleys), at the zone-boundary point k = (0, 0.5, 0) (one valley, 0.01 eV lower), at the zone-boundary point k = (0.5, 0, 0.5) (one valley, shared by 2 bands, 0.07 eV lower), at a point near k = (0.5, 0.5, 0.31) (2 valleys, with one spin, 0.16 eV lower) and further off at other points. Here k is in the reciprocal axes of the conventional cell. Valleys with a barrier of under 15 meV between them count as one. Where the coupling parts the spins, a valley that is named for a point may lie beside it.", "The highest power factor is sought among the dopings of 10¹⁷ to 10²¹ per cm³ that give the coefficient the carriers' own sign, and leave the Fermi level within 0.5 eV of the gap. At 600 and 900 K it is still rising at one of those limits.", "The remaining notes are on the crystal's structure and ground state.", "Learned potentials relaxed some other structures of this formula and put them higher, and DFT didn't calculate them, so one may still be lower."], "on_the_method": {"known_error": "In our only tests with gaps over 1 eV in r²SCAN, on three oxides and TiCoSb, whose gaps reach 2.2 eV, it fell short of all 14 measured coefficients, typically by a third."}}, "run_times": {"this_property": ["r²SCAN+SOC single point with band energies, 6 runs (16 atoms, 48 k-points): from 13 s (bands at 6 k-points) to 36 s (bands at 77 k-points) on 16 vCPUs (AMD EPYC), summing to 2.5 min.", "Gaussian-process model of a hybrid's correction to the bands, 3 runs: 2 to 3 s each on 4 vCPUs, summing to 7 s.", "HSE06+SOC single point with band energies, 2 runs (16 atoms, 24 k-points, light settings): 3.2 min (bands at 12 k-points) and 4.5 min (bands at 18 k-points) on 16 vCPUs (AMD EPYC).", "BoltzTraP2, band interpolation and Boltzmann transport (16 atoms, 32 bands, 192 irreducible k-points): 14 s on 4 vCPUs (Intel Xeon).", "BoltzTraP2, band interpolation and search for valleys (16 atoms, 32 bands, 192 irreducible k-points): 5 s on 4 vCPUs (Intel Xeon).", "Together these used 2.8 vCPU-hours."]}}